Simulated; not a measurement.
{"formula": "Ba2HgS5", "space_group": "Pnma", "property": "the gap and the moments in HISS, a hybrid with two range separations", "method": {"name": "a middle-range hybrid, starting from the crystal as relaxed in r²SCAN+rVV10", "program": "dft", "run_in": "HISS", "in_general": "HISS has exact exchange only at middle range (Lucero et al., 2012). Spin–orbit coupling and zero-point motion are left out. Allowing for those, in our tests it usually beat HSE06 in main-group semiconductors above 1.5 eV (tetrahedral ones mostly within 0.3), copper and silver halides, and wide-gap ionic crystals, though there it stays too narrow. Narrower gaps were too wide, and transition-metal oxides' by up to 3 eV. The DFT code gives the levels and the moments, and our own scripts find the band edges among them.", "caveats": ["The authors of HISS fitted its three parameters partly to the band gaps of a small set of solids, and this crystal may have been among them."]}, "notes": ["The DFT code calculated the crystal as relaxed in r²SCAN+rVV10, with no atom moved, in HISS, which has exact exchange only at middle range, on PBE: at most 36%, where two electrons are 0.8 Å apart, and none where they meet or are far apart."], "structure": {"cell": {"a": 12.203, "b": 8.611, "c": 8.334}, "sites": [["Ba", "8d", 0.1878, 0.0067, 0.1431], ["Hg", "4c", 0.4915, 0.25, 0.9845], ["S", "4c", 0.1771, 0.25, 0.4448], ["S", "4c", 0.3056, 0.25, 0.9097], ["S", "4c", 0.4725, 0.25, 0.4296], ["S", "8d", 0.068, 0.5499, 0.8024]], "relaxed_in": "r²SCAN+rVV10", "starting_structure": "a measured one from the Crystallography Open Database"}, "values": {"band_gap_by_HISS_in_eV": 3.13, "excess_of_the_least_direct_gap_over_the_band_gap_by_HISS_in_eV": 0}, "notes_on_the_results": {"notes": ["Band gap (HISS): 3.13 eV, direct, at a point near k = (0, 0, 0.4). r²SCAN+rVV10's own gap is 1.90 eV, and direct. Here k is in the reciprocal axes of the conventional cell."]}, "run_times": {"this_calculation": ["HISS single point with band energies (32 atoms, 12 k-points, bands at 7 k-points): 8.7 min on 32 vCPUs (AMD EPYC)."]}}